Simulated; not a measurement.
{"formula": "CoH10As4O16", "space_group": "P-1", "property": "relaxed structure and formation energy", "method": {"name": "r²SCAN+U+rVV10 (U = 2.3 eV on Co)", "program": "dft", "known_error": "On molecular and organic crystals with hydrogen in our tests, none with a Hubbard U, it put 14 formation energies 0.1 eV per atom below their measured enthalpies, and made volumes 5% too small, on average. Its competing phases and elements may have used any of our builds. Put on one zero, their energies agreed within 0.13 meV per atom in nine of ten, but about one magnetic run in fifty ended in another state."}, "notes": ["The hull is built from a list of measured and predicted phases of these elements, in the same method. Most of those were relaxed by a learned potential and then loosely by DFT, which in a few left the potential's cell as it was.", "The energies of the metals with a U, and of O₂, F₂ and Cl₂, each have a shift that is fitted to measured formation enthalpies.", "The formation energy leaves out zero-point energy, which matters with so much hydrogen.", "A label such as H1 counts that element's sites, in the structure's order.", "Our list of phases has no other structure of this formula, so none was compared.", "Its gap is called direct or indirect in the zone of the magnetic cell, which is twice as large as the crystal's primitive cell and folds its bands.", "In our tests on oxides, the gap in r²SCAN with a U missed measured ones by 0.5 eV on average, and was about as often too wide as too narrow.", "r²SCAN+U+rVV10 can choose the wrong magnetic order, or give one to a crystal that really has none."], "caution": "Some of these results are doubtful; see the notes after them.", "structure": {"cell": {"a": 5.445, "b": 7.295, "c": 8.205, "alpha": 99.9, "beta": 98.53, "gamma": 92.49}, "sites": [["Co", "1a", 0, 0, 0], ["H", "2i", 0.0085, 0.3627, 0.2401], ["H", "2i", 0.2164, 0.1377, 0.5627], ["H", "2i", 0.3509, 0.3249, 0.9562], ["H", "2i", 0.3832, 0.9036, 0.2648], ["H", "2i", 0.4144, 0.4188, 0.3588], ["As", "2i", 0.0407, 0.3251, 0.7453], ["As", "2i", 0.4221, 0.8313, 0.777], ["O", "2i", 0.0924, 0.2299, 0.5476], ["O", "2i", 0.135, 0.817, 0.823], ["O", "2i", 0.1203, 0.4858, 0.2807], ["O", "2i", 0.1197, 0.8261, 0.1744], ["O", "2i", 0.3155, 0.4082, 0.8705], ["O", "2i", 0.3458, 0.1622, 0.0646], ["O", "2i", 0.4322, 0.6456, 0.6182], ["O", "2i", 0.4494, 0.0266, 0.6868]], "relaxed_in": "r²SCAN+U+rVV10 (U = 2.3 eV on Co)", "before_relaxation": {"source": "a calculated one from the Open Quantum Materials Database", "space_group": "P-1", "cell": {"a": 5.409, "b": 7.287, "c": 8.157, "alpha": 100.21, "beta": 98.03, "gamma": 92.64}, "sites": [["Co", "1a", 0, 0, 0], ["H", "2i", 0.013, 0.3598, 0.2417], ["H", "2i", 0.2268, 0.1312, 0.5633], ["H", "2i", 0.3469, 0.32, 0.9604], ["H", "2i", 0.3751, 0.9071, 0.2678], ["H", "2i", 0.4126, 0.4299, 0.3559], ["As", "2i", 0.0389, 0.3228, 0.7424], ["As", "2i", 0.419, 0.8271, 0.7752], ["O", "2i", 0.0995, 0.223, 0.5424], ["O", "2i", 0.1233, 0.8133, 0.8215], ["O", "2i", 0.1279, 0.4873, 0.286], ["O", "2i", 0.1287, 0.8327, 0.1775], ["O", "2i", 0.3125, 0.409, 0.8754], ["O", "2i", 0.3487, 0.1621, 0.0599], ["O", "2i", 0.4283, 0.6328, 0.6187], ["O", "2i", 0.4507, 0.0216, 0.6795]]}}, "values": {"formation_energy_eV_per_atom": -1.23, "energy_above_hull_meV_per_atom": 16, "band_gap_eV": 3.31, "gap_is_direct": true, "least_direct_gap_eV": 3.31, "density_g_per_cm3": 3.28, "volume_Å3_per_atom": 10.22, "magnetic_order": "antiferromagnetic", "kind_of_order_is_decided_in_this_method": true, "net_moment_μB_per_formula_unit": 0.0, "dimensions_of_bonding": 1, "is_polar": false, "nearest_neighbours_Å": {"H–O": 0.98, "As–O": 1.66, "Co–O": 2.04}, "neighbours": {"Co": "6 O (2 at 2.04, 2 at 2.12 and 2 at 2.13 Å) [CoO₆ octahedron]", "H1": "1 O at 1.04 Å, facing 1 O at 1.47 Å (O–H···O 176°)", "H2 and H5": "1 O at 0.98 to 0.99 Å, facing 1 O at 1.76 to 1.81 Å (O–H···O 154 to 166°)", "H3 and H4": "1 O at 1.01 Å, facing 1 O at 1.55 to 1.60 Å (O–H···O 165 to 170°)", "As1 and As2": "4 O at 1.66 to 1.73 Å [AsO₄ tetrahedron, angles 105 to 116°]", "O1, O3, O5, O7 and O8": "1 H at 0.98 to 1.04 Å and 1 As at 1.69 to 1.73 Å", "O2, O4 and O6": "1 H at 1.47 to 1.60 Å (bonded to another atom), 1 As at 1.66 to 1.67 Å and 1 Co at 2.04 to 2.13 Å (As–O–Co 125 to 131°)"}, "lowest_mixture_of_other_formulas": [{"formula": "H5As3O10", "space_group": "P-1", "share_of_atoms": 0.387, "formation_energy_eV_per_atom": -1.231, "structure_is_from": "the Materials Project"}, {"formula": "H2O", "space_group": "R-3", "share_of_atoms": 0.323, "formation_energy_eV_per_atom": -1.085, "structure_is_from": "the Materials Project"}, {"formula": "CoAs2O6", "space_group": "P-31m", "share_of_atoms": 0.29, "formation_energy_eV_per_atom": -1.444, "structure_is_from": "the Materials Project"}], "energy_above_that_mixture_meV_per_atom": 16}, "notes_on_the_results": {"notes": ["DFT reaches this structure both by itself and after a learned potential has taken the relaxation's first steps. No distortion of lower symmetry was looked for, except any that an order of spins or orbitals brings, so the crystal may be unstable against one.", "Through its 6 O, Co shares corners with 6 As. Through its 4 O, As1 shares a corner with 1 Co. Through its 4 O, As2 shares corners with 2 Co.", "The strongest bonds, judged by their lengths, form chains, and the shortest contact between those is H–O at 1.47 Å. Between atoms other than H it is O–O at 2.50 Å.", "The formation energy is relative to Co's fitted energy, H₂ molecules, grey As and O₂'s fitted energy.", "The relaxed crystal is itself among the listed phases, one from OQMD.", "Occupations of the d shells' natural orbitals, out of 1 for each spin, with U = 2.3 eV on Co: Co, majority 1.00 × 3, 0.99 × 2 and minority 1.00, 0.99, 0.11, 0.09, 0.04.", "The electrons with a U may settle in several states, and this is the lowest that a search found in this cell."]}, "run_times": {"relaxation_and_ground_state": ["The learned potential PET-OMat, first guess at the structure, which DFT may not use (31 atoms): 10 s on 4 vCPUs (AMD EPYC).", "r²SCAN+U+rVV10 single point, 17 runs: from 6 s (31 atoms, 40 k-points, light settings) to 22 s (31 atoms, 36 k-points, spin-polarised) on 16 vCPUs (AMD EPYC), summing to 4.2 min.", "r²SCAN+U+rVV10 single point, 3 runs (spin-polarised): from 29 s (62 atoms, 12 k-points, light settings) to 37 s (31 atoms, 40 k-points) on 4 vCPUs, summing to 1.7 min.", "r²SCAN+U+rVV10 search for the lowest filling of the orbitals, 3 runs (spin-polarised, light settings): from 74 s (62 atoms, 6 k-points) to 9.8 min (31 atoms, 12 k-points) on 4 vCPUs, summing to 18 min.", "r²SCAN+U+rVV10 relaxation, 5 runs (spin-polarised): from 13 s (31 atoms, 40 k-points, 2 steps) to 2.2 min (31 atoms, 36 k-points, 12 steps) on 16 vCPUs, summing to 4.5 min.", "r²SCAN+U+rVV10 relaxation (31 atoms, 24 k-points, spin-polarised, 8 steps): 7 s on one H100 GPU.", "r²SCAN+U+rVV10 single point with band energies (62 atoms, 72 k-points, bands at 97 k-points, spin-polarised): 1.8 min on 16 vCPUs (AMD EPYC).", "r²SCAN+U+rVV10 single point with band energies (62 atoms, 72 k-points, bands at 29 k-points, spin-polarised): 5 s on one H100 GPU.", "Together these used 4.2 vCPU-hours and 12 s of an H100."]}}